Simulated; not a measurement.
{"formula": "Ti6AgBi2", "space_group": "P-62m", "property": "electric field gradients and quadrupole couplings", "method": {"name": "r²SCAN", "program": "dft", "known_error": "In our tests on 74 crystals, none a known magnet or with a U, 83 quadrupole couplings lay typically 10% from the measured ones, but small ones can be far off, and in four salts with nearly degenerate d orbitals Fe's Mössbauer splittings were mostly 1.6 to 3 times too large."}, "notes": ["The gradients are for atoms at rest. Vzz is the tensor's principal value of largest size. A coupling is the size of eQVzz/h, for the isotope's tabulated quadrupole moment Q (Stone, IAEA, INDC(NDS)-0833, 2021, and for Bi arXiv:2503.19488). A site's number counts its element's sites in the structure's order. The gradients are calculated with harder PAW data than usual, which can change the gradients at elements other than Bi by about a tenth.", "Spin–orbit coupling is left out, which can move the gradients at and beside Bi. In our tests it moved some heavy elements' by next to nothing, and Bi's in Bi₂Se₃ by over half."], "caution": "Some of these results are doubtful; see the notes after them.", "values": {"sites": {"Ti1": {"Vzz_1e21_V_per_m2": -3.95, "asymmetry": 0.69, "isotope": "49Ti", "quadrupole_coupling_size_MHz": 23.6, "highest_NQR_line_MHz": 4.8}, "Ti2": {"Vzz_1e21_V_per_m2": 0.97, "asymmetry": 0.72, "isotope": "49Ti", "quadrupole_coupling_size_MHz": 5.81, "highest_NQR_line_MHz": 1.18}, "Ag": {"Vzz_1e21_V_per_m2": 4.97, "asymmetry": 0.06}, "Bi": {"Vzz_1e21_V_per_m2": 17.0, "asymmetry": 0.01, "Vzz_axis": "along c", "isotope": "209Bi", "quadrupole_coupling_size_MHz": 173, "highest_NQR_line_MHz": 28.9}}}, "structure": {"cell": {"a": 7.401, "c": 3.657}, "sites": [["Ti", "3f", 0.3956, 0, 0], ["Ti", "3g", 0.752, 0, 0.5], ["Ag", "1a", 0, 0, 0], ["Bi", "2d", "1/3", "2/3", 0.5]], "relaxed_in": "r²SCAN", "starting_structure": "a guess, made by putting other elements into a known structure and scaling its cell"}, "ground_state": {"method": "r²SCAN", "program": "dft", "energy_above_hull_meV_per_atom": 143, "magnetic_order": "antiferromagnetic", "kind_of_order_is_decided_in_this_method": false}, "notes_on_the_results": {"notes": ["By Löwdin's projections, Bi's p orbital along the axis of Vzz holds 1.24 electrons, and the two across it 1.33 each on average. These counts move charge from anions to cations, so they compare only between sites with like neighbours, and to about 0.03 electron. In our tests an imbalance of under 0.2 electron followed the gradient poorly.", "At Ti1, Ti2 and Ag, a coarser mesh of k-points may change the gradient by up to a quarter, or by 0.04 × 10²¹ V/m² where it is small.", "The gradients are those of the magnetic state, whose order, uneven filling of the orbitals or slight distortion can give a site a gradient or an asymmetry that the structure's symmetry forbids. Where it makes a site's atoms differ, the largest is given. Vzz runs from +0.87 to +0.97 at Ti2. An NQR line leaves out the hyperfine field of that order, which would split it.", "The remaining notes are on the crystal's structure and ground state.", "The magnetic order is undecided, since the lowest states are too close to rank with confidence. DFT often gives a metal weak moments that the real one lacks, so this one's may not be real."]}, "run_times": {"this_property": ["r²SCAN single point with electric field gradients, 2 runs (18 atoms, spin-polarised, 800 eV cutoff): 5.5 min (264 k-points) and 19 min (560 k-points) on 16 vCPUs (AMD EPYC).", "r²SCAN single point (18 atoms, 336 k-points, spin-polarised): 3.4 min on 16 vCPUs (AMD EPYC).", "Together these used 7.5 vCPU-hours."]}}